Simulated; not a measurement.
{"formula": "C24H20BrNO3", "space_group": "P1", "property": "band gap", "method": {"name": "HSE06, without phonons or spin–orbit coupling, but for the values that name the coupling", "program": "dft", "known_error": "In our tests on crystals of molecules or rare-gas atoms, HSE06's gap was 2 to 4.6 eV narrower than our G₀W₀'s and 3.8 narrower than one measured band gap, though 0.3 above one edge of absorption."}, "notes": ["Coordinates of k are in the reciprocal axes of the conventional cell."], "values": {"band_gap_eV": 5.1, "gap_type": "indirect", "valence_top_at": "zone-boundary point k = (0, 0.5, 0)", "conduction_bottom_at": "Γ", "least_direct_gap_eV": 5.15, "least_direct_gap_at": "zone-boundary point k = (0, 0.5, 0)", "band_gap_with_spin_orbit_eV": 5.1}, "structure": {"cell": {"a": 7.134, "b": 8.184, "c": 9.341, "alpha": 72.45, "beta": 79.48, "gamma": 71.26}, "sites": [["C", "1a", 0, 0, 0], ["C", "1a", 0.0046, 0.2558, 0.3707], ["C", "1a", 0.0647, 0.4957, 0.6695], ["C", "1a", 0.1068, 0.8536, 0.2514], ["C", "1a", 0.1002, 0.5241, 0.9164], ["C", "1a", 0.1347, 0.9585, 0.1045], ["C", "1a", 0.1572, 0.7719, 0.5241], ["C", "1a", 0.1961, 0.472, 0.7863], ["C", "1a", 0.2091, 0.5087, 0.0309], ["C", "1a", 0.2544, 0.8061, 0.3635], ["C", "1a", 0.3883, 0.0295, 0.6749], ["C", "1a", 0.4014, 0.3977, 0.7732], ["C", "1a", 0.414, 0.4364, 0.0146], ["C", "1a", 0.4646, 0.8489, 0.7445], ["C", "1a", 0.471, 0.1019, 0.5327], ["C", "1a", 0.5117, 0.377, 0.8892], ["C", "1a", 0.6206, 0.7419, 0.6714], ["C", "1a", 0.6275, -0.0054, 0.4596], ["C", "1a", 0.7031, 0.8128, 0.5274], ["C", "1a", 0.805, 0.8309, 0.1857], ["C", "1a", 0.8358, 0.9331, 0.0402], ["C", "1a", 0.8463, 0.5244, 0.4391], ["C", "1a", 0.8841, 0.6935, 0.454], ["C", "1a", 0.9378, 0.793, 0.2924], ["H", "1a", 0.0203, 0.0863, 0.8883], ["H", "1a", 0.0517, 0.8947, 0.5462], ["H", "1a", 0.1574, 0.1728, 0.3637], ["H", "1a", 0.1366, 0.5545, 0.1297], ["H", "1a", 0.2634, 1.01, 0.0733], ["H", "1a", 0.2684, 0.7223, 0.604], ["H", "1a", 0.2653, 0.1138, 0.7301], ["H", "1a", 0.3269, 0.9112, 0.3424], ["H", "1a", 0.3724, 0.6851, 0.3518], ["H", "1a", 0.4007, 0.7903, 0.8553], ["H", "1a", 0.4146, 0.2429, 0.4773], ["H", "1a", 0.4781, 0.3606, 0.6714], ["H", "1a", 0.672, 0.3226, 0.8782], ["H", "1a", 0.6775, 0.6016, 0.7254], ["H", "1a", 0.689, 0.0547, 0.3488], ["H", "1a", 0.6749, 0.7819, 0.2183], ["H", "1a", 0.7309, 0.9624, 0.9588], ["H", "1a", 0.9166, 0.1938, 0.4672], ["H", "1a", 0.9381, 0.2802, 0.2672], ["H", "1a", 0.9398, 0.5805, 0.9271], ["O", "1a", 0.0163, 0.4199, 0.389], ["O", "1a", 0.685, 0.5004, 0.451], ["O", "1a", 0.9641, 0.3911, 0.6912], ["N", "1a", 0.0506, 0.6392, 0.5482], ["Br", "1a", 0.5634, 0.4318, 0.1654]], "relaxed_in": "r²SCAN+rVV10", "starting_structure": "a measured one from the Crystallography Open Database"}, "ground_state": {"method": "r²SCAN+rVV10", "program": "dft", "energy_above_hull_meV_per_atom": 223, "band_gap_eV": 4.24, "magnetic_order": "none"}, "notes_on_the_results": {"notes": ["Spin–orbit coupling doesn't change the gap in r²SCAN on this structure, and so is taken not to change HSE06's."]}, "run_times": {"this_property": ["HSE06 single point with band energies (49 atoms, 12 k-points, bands at 8 k-points): 47 s on 16 vCPUs (AMD EPYC).", "r²SCAN single point, 2 runs (49 atoms): 7 s (24 k-points) and 26 s (90 k-points) on 16 vCPUs (AMD EPYC).", "r²SCAN single point with band energies, 2 runs (49 atoms, 24 k-points): 23 s (bands at 45 k-points) and 43 s (bands at 93 k-points) on 16 vCPUs (AMD EPYC).", "r²SCAN+SOC single point with band energies (49 atoms, 24 k-points, with a search for the band edges over many further k-points): 85 s on 16 vCPUs (AMD EPYC).", "Together these used 62 vCPU-minutes.", "Of these, the runs added for a study of the band edges with spin–orbit coupling (methods run: r²SCAN, r²SCAN+SOC) used 49 vCPU-minutes.", "A calculation may also rest on runs that weren't added for it."]}}